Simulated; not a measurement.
{"formula": "KCuCl2F", "space_group": "I4/mcm", "property": "magnetic ground state among collinear orders", "method": {"name": "r²SCAN+U (U = 3 eV on Cu)", "program": "dft", "known_error": "It can choose the wrong order, or give one to a crystal that really has none, and on three antiferromagnets of divalent Cu in our tests, r²SCAN with a U made the strongest coupling 1.3 to 1.9 times the measured one. Its competing phases and elements may have used any of our builds. Put on one zero, their energies agreed within 0.13 meV per atom in nine of ten, but about one magnetic run in fifty ended in another state."}, "notes": ["The moments are spins alone, and a site's is that within a sphere whose radius is about 0.4 of its atom's shortest bond.", "In our tests on five chlorides and bromides, the gap in r²SCAN with a U was up to 1.5 eV too narrow. We have tested no fluoride, whose gap may be several eV too narrow."], "caution": "Some of these results are doubtful; see the notes after them.", "values": {"magnetic_order": "antiferromagnetic", "kind_of_order_is_decided_in_this_method": true, "net_moment_μB_per_formula_unit": 0.0, "site_moments_μB": {"Cu": [0.68, -0.68], "Cl": [0.06, -0.06]}, "list_of_orders": [{"order": "the ground state's order (spins opposed in all of the Cu–Cu pairs at 3.87 Å and none at 5.12 Å)", "energy_meV_per_magnetic_atom": -77}, {"order": "spins opposed in all of the Cu–Cu pairs at 3.87 Å and half at 5.12 Å", "energy_meV_per_magnetic_atom": -71}, {"order": "spins opposed in all of the Cu–Cu pairs at 3.87 Å and all at 5.12 Å", "energy_meV_per_magnetic_atom": -67}, {"order": "spins opposed in half of the Cu–Cu pairs at 3.87 Å and half at 5.12 Å", "energy_meV_per_magnetic_atom": -37}, {"order": "parallel spins", "energy_meV_per_magnetic_atom": 0}]}, "structure": {"cell": {"a": 7.246, "c": 7.715}, "sites": [["K", "4a", 0, 0, 0.25], ["Cu", "4d", 0, 0.5, 0], ["Cl", "8h", 0.2212, 0.7212, 0], ["F", "4b", 0, 0.5, 0.25]], "relaxed_in": "r²SCAN+U (U = 3 eV on Cu)", "starting_structure": "a calculated one, made by putting other elements into a structure from the Materials Project or the Crystallography Open Database and relaxing it with the learned potential PET-OMat"}, "ground_state": {"method": "r²SCAN+U", "program": "dft", "energy_above_hull_meV_per_atom": 30}, "notes_on_the_results": {"notes": ["By their coarse meshes of k-points, the list's energies can be several meV off.", "Spins are opposed in all of the Cu–Cu pairs at 3.86 Å and in none at 5.12 Å. The spins form alternating (001) layers, 3.9 Å apart. The pairs that Cl or F bridges at over 140° are Cu–F–Cu at 3.86 Å (180°), all opposed; and Cu–Cl–Cu at 5.12 Å (180°), all parallel.", "This is the lowest state found from eight collinear starts. The list's distances and energies, per Cu, are from rougher runs with fewer k-points, on the structure relaxed from parallel spins. With the two compared states relaxed and with the full k-points, this state lies 78 meV per Cu below parallel spins. The list leaves out further states, from +0.8 up.", "The electrons with a U may settle in several states, and this is the lowest that a search found in this cell."]}}